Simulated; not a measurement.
{"film": "amorphous Ga–Zn oxide (Ga:Zn = 1:5)", "defect": "none", "method": "Plane-wave PAW DFT in VASP 6.6.1, with the potentials In_d, Ga_d_GW, Zn, O and H, at 450 eV, in a periodic amorphous cell of about 72 metal atoms, made self-consistent at the one k-point (¼, ¼, ¼). Each run begins with a rough one in PBEsol, which in a charged cell gives a BRMIX warning, as it starts from neutral atoms. Every run is a single point at a structure that r²SCAN relaxed in our DFT code, in a cell that a learned potential had quenched. r²SCAN and LAK are meta-GGAs, and HSE06 is a screened hybrid. A shift is a core electron's binding energy, as XPS sees it, less its element's mean in the perfect cell. An initial-state shift has no hole, and is that of the depth of r²SCAN's 1s level, for the metals too. A shift with the hole comes from the cost in total energy of taking an electron from one atom's O 1s, In 3d, Ga 2p or Zn 2p shell and out of the cell, while the valence electrons relax, without spin, and the atoms and the other core electrons are held. That cost less the 1s level's depth is set against its mean over eight O, or two atoms of that metal, drawn at random from the perfect cell, and the difference is added to the initial-state shift. So a cell's drawn atoms of one element have the same mean shift in every method, and the methods' agreement on the metals is partly by construction. The crystals were relaxed in r²SCAN in VASP, and then run likewise. In, Ga and Zn count as bonded to O within 2.65, 2.35 and 2.5 Å, and to H within 2.45, 2.2 and 2.25, and H to O within 1.3.", "film's_making": "The film is modelled by 7 cubic, periodic and stoichiometric cells of 150 atoms, with no surface and no hydrogen of their own. A learned potential cooled each from a melt, at 30 K/ps from 1,900 to 700 K, at no pressure. Most compositions were cooled more slowly, but those like this one then tend to crystallise. 1 more of this film's cells was dropped for beginning to crystallise. r²SCAN relaxed the cells to zero pressure, though a cube keeps a shear stress of about 1 GPa, and aged them: it put a vacancy (neutral, and +2) or a proton at each O, or a hydride beside each metal atom, relaxed, undid that and relaxed again, and kept any form that was over 0.04 eV lower with no O–O or metal–metal bond. A wider search can still find lower ones. A sputtered or ALD film isn't made so, and its structure may differ.", "known_errors": "An initial-state shift can have the wrong sign beside a defect: in our first 450 or so defects, r²SCAN's hole added 0.4 to 1.0 eV at a hydroxyl, and took 0.3 to 1.0 eV from a metal with trapped electrons, 0.2 ± 0.1 from a hydride's metal and 0.1 ± 0.2 from an O beside a vacancy. Beside a charged defect that was alone, with no free carriers, the shifts would be roughly 0.2 eV higher for each positive charge and lower for each negative one, which can be 100% of them, and that isn't added. The few drawn atoms leave the zero of the shifts with a hole unsure by about 0.04 eV, or 8% of a shift of 0.5 eV. In five defects' cells, a cutoff of 600 eV or four k-points moved r²SCAN's shifts by at most 0.01 eV, or 2% of their mean size. Between gases, such shifts were within about 5% of those of PySCF with all electrons, though each metal had only two or three gases. No larger cell was tried, and no second code has repeated a film.", "lab_check": "Against hydroxyls' measured O 1s shifts in eight crystalline hydroxides and oxyhydroxides, r²SCAN's were 14% (0.16 eV) off on average, mostly too small, which passes our bar of 25%. LAK's and HSE06's were 12% off. In amorphous InGaZnO₄, ZnGa₂O₄ and ZnAl₂O₄, seven separations of O 1s from a metal's line, less the same in that metal's own oxide, were 92% (0.23 eV) off in r²SCAN, which misses that bar, though the sources themselves scatter by 0.1 to 0.3 eV. The shifts of metal–metal bonds in GaSe and InSe had the right sign and were 33% too small, but are too few for a test. No shift at a vacancy or a hydride was checked.", "series": "XPS shifts: perfect cells of amorphous Ga–Zn oxide (Ga:Zn = 1:5)", "cell": {"name": "cell 4", "atoms": "Ga12 Zn60 O78", "side_Å": 12.46, "film's_density_g/cm³": 5.27}, "atoms": [{"line": "Ga 2p of atom 5", "neighbours": "O at 1.84, 1.86, 1.88 and 1.88 Å; nearest metal Zn at 2.95 Å", "initial-state_shift_in_r²SCAN_eV": 0.19, "shift_with_the_hole_eV": {"r²SCAN": 0.16, "LAK": 0.18, "HSE06": 0.17}}, {"line": "Ga 2p of atom 7", "neighbours": "O at 1.83, 1.84, 1.84 and 1.89 Å; nearest metal Zn at 2.92 Å", "initial-state_shift_in_r²SCAN_eV": -0.04, "shift_with_the_hole_eV": {"r²SCAN": -0.01, "LAK": -0.03, "HSE06": -0.02}}, {"line": "Zn 2p of atom 54", "neighbours": "O at 1.86, 1.91 and 2.02 Å; nearest metal Ga at 2.92 Å", "initial-state_shift_in_r²SCAN_eV": 0.68, "shift_with_the_hole_eV": {"r²SCAN": 0.62, "LAK": 0.65, "HSE06": 0.63}}, {"line": "Zn 2p of atom 55", "neighbours": "O at 1.93, 1.96, 1.99 and 2.00 Å; nearest metal Zn at 2.93 Å", "initial-state_shift_in_r²SCAN_eV": -0.1, "shift_with_the_hole_eV": {"r²SCAN": -0.04, "LAK": -0.07, "HSE06": -0.05}}, {"line": "O 1s of atom 83", "neighbours_(and_how_many_O_each_metal_has)": "Zn at 1.98 Å (4 O), Zn at 2.00 Å (4 O), Zn at 2.03 Å (4 O), Zn at 2.04 Å (4 O)", "initial-state_shift_in_r²SCAN_eV": 0.33, "shift_with_the_hole_eV": {"r²SCAN": 0.17, "LAK": 0.17, "HSE06": 0.18}}, {"line": "O 1s of atom 109", "neighbours_(and_how_many_O_each_metal_has)": "Ga at 1.82 Å (4 O), Zn at 1.96 Å (4 O), Zn at 1.97 Å (4 O)", "initial-state_shift_in_r²SCAN_eV": -0.17, "shift_with_the_hole_eV": {"r²SCAN": -0.01, "LAK": 0.01, "HSE06": -0.01}}, {"line": "O 1s of atom 113", "neighbours_(and_how_many_O_each_metal_has)": "Ga at 1.90 Å (4 O), Zn at 1.96 Å (4 O), Zn at 1.98 Å (4 O), Zn at 2.36 Å (5 O)", "initial-state_shift_in_r²SCAN_eV": 0.36, "shift_with_the_hole_eV": {"r²SCAN": 0.37, "LAK": 0.38, "HSE06": 0.4}}, {"line": "O 1s of atom 121", "neighbours_(and_how_many_O_each_metal_has)": "Zn at 1.96 Å (4 O), Zn at 1.97 Å (4 O), Zn at 2.02 Å (4 O), Zn at 2.07 Å (4 O)", "initial-state_shift_in_r²SCAN_eV": 0.01, "shift_with_the_hole_eV": {"r²SCAN": -0.06, "LAK": -0.05, "HSE06": -0.07}}, {"line": "O 1s of atom 126", "neighbours_(and_how_many_O_each_metal_has)": "Ga at 1.84 Å (4 O), Zn at 1.88 Å (4 O), Zn at 1.91 Å (4 O)", "initial-state_shift_in_r²SCAN_eV": -0.18, "shift_with_the_hole_eV": {"r²SCAN": 0.05, "LAK": 0.07, "HSE06": 0.05}}, {"line": "O 1s of atom 138", "neighbours_(and_how_many_O_each_metal_has)": "Zn at 1.95 Å (4 O), Zn at 1.97 Å (4 O), Zn at 1.98 Å (4 O), Zn at 1.99 Å (4 O)", "initial-state_shift_in_r²SCAN_eV": 0.0, "shift_with_the_hole_eV": {"r²SCAN": -0.05, "LAK": -0.07, "HSE06": -0.08}}, {"line": "O 1s of atom 142", "neighbours_(and_how_many_O_each_metal_has)": "Zn at 2.01 Å (4 O), Zn at 2.01 Å (4 O), Zn at 2.02 Å (4 O), Zn at 2.06 Å (4 O)", "initial-state_shift_in_r²SCAN_eV": 0.26, "shift_with_the_hole_eV": {"r²SCAN": 0.12, "LAK": 0.12, "HSE06": 0.12}}, {"line": "O 1s of atom 145", "neighbours_(and_how_many_O_each_metal_has)": "Zn at 1.88 Å (3 O), Zn at 1.96 Å (4 O), Zn at 2.00 Å (4 O), Zn at 2.08 Å (4 O)", "initial-state_shift_in_r²SCAN_eV": 0.29, "shift_with_the_hole_eV": {"r²SCAN": 0.31, "LAK": 0.28, "HSE06": 0.32}}], "initial-state_shifts_of_all_its_atoms_in_r²SCAN_eV": {"Ga": {"atoms": 12, "standard_deviation": 0.15, "least": -0.27, "most": 0.23, "mean_by_neighbours,_where_three_or_more_have_them": {"the 12 with 4 O": 0.0}}, "Zn": {"atoms": 60, "standard_deviation": 0.31, "least": -0.61, "most": 0.68, "mean_by_neighbours,_where_three_or_more_have_them": {"the 4 with 3 O": 0.66, "the 53 with 4 O": -0.03, "the 3 with 5 O": -0.28}}, "O": {"atoms": 78, "standard_deviation": 0.31, "least": -0.52, "most": 0.91, "mean_by_neighbours,_where_three_or_more_have_them": {"the 8 with Ga2Zn": 0.07, "the 15 with GaZn2": -0.23, "the 13 with GaZn3": 0.25, "the 38 with Zn4": -0.01}}}, "mean_binding_energy_of_O_1s_less_a_metal_line's,_less_the_same_in_its_crystalline_oxide_eV": {"Ga 2p, against β-Ga₂O₃": {"r²SCAN": -0.17, "LAK": -0.16, "HSE06": -0.21}, "Zn 2p, against ZnO": {"r²SCAN": -0.28, "LAK": -0.28, "HSE06": -0.28}}, "mean_seconds_for_one_hole_on_16_vCPUs,_with_the_last_two_starting_from_r²SCAN's_orbitals": {"the start in PBEsol": 187, "r²SCAN": 234, "LAK": 286, "HSE06": 2185}, "run_times": ["r²SCAN ground state, with core levels and field gradients, in VASP (150 atoms): 489 s on 16 vCPUs (AMD EPYC).", "single points with a core hole in r²SCAN, then LAK, then HSE06, in VASP, 12 runs (150 atoms): 1,940 to 3,690 s each on 16 vCPUs (AMD EPYC, Intel Xeon).", "LAK ground state, with core levels and field gradients, in VASP (150 atoms): 1,594 s on 16 vCPUs (Intel Xeon).", "HSE06 ground state, with core levels and field gradients, in VASP (150 atoms): 3,207 s on 16 vCPUs (AMD EPYC)."]}